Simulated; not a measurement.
{"formula": "NpFeC2", "space_group": "Amm2", "property": "relaxed structure and formation energy", "method": {"name": "r²SCAN", "program": "dft", "known_error": "On compounds of Pa to Cm in our tests, with or without rVV10, it missed over 50 measured formation enthalpies by 0.07 to 0.08 eV per atom and 147 volumes by 2.2% on average."}, "notes": ["A learned potential took the relaxation's first steps, and DFT finished it. No distortion of lower symmetry was looked for, except any that an order of spins or orbitals brings, so the crystal may be unstable against one.", "The values with spin–orbit coupling rest on a further run, with no atom moved and the spins started along c. All the others leave it out. With Pa to Cm we haven't tested the coupling's effect on the formation energy against measurement, and it can differ much between functionals and between programs.", "The hull is built from a list of measured and predicted phases of these elements, in the same method. Most of those were relaxed by a learned potential and then loosely by DFT, which in a few left the potential's cell as it was.", "In our tests the cohesive energies of 22 transition metals missed by 0.4 eV per atom on average, and a compound carries its elements' errors in proportion.", "In our tests the cohesive energies of Th to Cm missed by up to 1 eV per atom.", "The states at the Fermi level are averaged over about 0.1 eV.", "r²SCAN puts the magnetic metals Cr, Fe and Co too low in energy beside many of their compounds, so one that has been made can seem unstable, most of all where that element is among its competing phases. In our tests, the formation energies of CoSb, Co₂P, Zr₂Co, HfCo₂, FeGe, FeSi and Cr₃Si lay about 0.1 to 0.2 eV per atom above measured ones, but those of Pt's alloys with Cr or Fe (CrPt₃, FePt, FePt₃ and Fe₃Pt) lay about as far below.", "A partly filled 5f shell has several states in r²SCAN, and a calculation can end in one that is up to 0.1 eV per atom above the lowest, with another gap and another ranking of the magnetic orders. In our tests, r²SCAN's volumes for metals with moments on uranium, plutonium or americium ran from 6% too small to 15% too large.", "The moments on neptunium are the spins alone, without the orbital moment, which opposes the spin and is usually as large or larger. The real moments on neptunium, and their order, may be quite different, and in many such metals they vanish.", "Neptunium has no stable isotope, so this crystal is radioactive.", "DFT can miss strong correlation in the 5f bands of neptunium, so the real states at the Fermi level may be quite different.", "r²SCAN can give a metal moments that are too large, or that the real one lacks, and can choose the wrong order."], "caution": "Some of these results are doubtful; see the notes after them.", "structure": {"cell": {"a": 3.702, "b": 4.571, "c": 5.951}, "sites": [["Np", "2a", 0, 0, 0], ["Fe", "2b", 0.5, 0, 0.4036], ["C", "4e", 0.5, 0.1557, 0.7125]], "relaxed_in": "r²SCAN", "before_relaxation": {"source": "a calculated one, made by putting other elements into a structure from the Materials Project or the Crystallography Open Database and relaxing it with the learned potential PET-OMat", "left_out_as_compressed": true, "compared_with": "the relaxed cell, which is over 3% larger"}}, "values": {"formation_energy_eV_per_atom": -0.154, "energy_above_hull_meV_per_atom": 38, "cohesive_energy_eV_per_atom": 6.22, "band_gap_eV": 0.0, "states_at_fermi_level_per_eV_per_atom": 0.61, "unenhanced_sommerfeld_coefficient_mJ_per_K2_per_mol_of_atoms": 1.44, "density_g_per_cm3": 10.45, "volume_Å3_per_atom": 12.59, "magnetic_order": "antiferromagnetic", "kind_of_order_is_decided_in_this_method": false, "net_moment_μB_per_formula_unit": 0.0, "formation_energy_with_spin_orbit_eV_per_atom": -0.138, "band_gap_with_spin_orbit_eV": 0.0, "states_at_fermi_level_with_spin_orbit_per_eV_per_atom": 0.59, "dimensions_of_bonding": 3, "is_polar": true, "nearest_neighbours_Å": {"C–C": 1.42, "Fe–C": 1.94, "Np–C": 2.62}, "neighbours": {"Np": "8 C (4 at 2.62 and 4 at 2.74 Å) and 6 Fe (4 at 3.00 and 2 at 3.03 Å)", "Fe": "4 C (2 at 1.94 and 2 at 1.97 Å) and 6 Np (4 at 3.00 and 2 at 3.03 Å)", "C": "1 C at 1.42 Å, 2 Fe at 1.94 and 1.97 Å and 4 Np (2 at 2.62 and 2 at 2.74 Å)"}, "shortest_distances_of_other_pairs_Å": {"Np–Np": 3.7, "Fe–Fe": 3.7}, "lowest_mixture_of_other_formulas": [{"formula": "NpC2", "space_group": "I4/mmm", "share_of_atoms": 0.75, "formation_energy_eV_per_atom": -0.256, "structure_is_by_analogy": true}, {"formula": "Fe", "share_of_atoms": 0.25}], "energy_above_that_mixture_meV_per_atom": 38}, "notes_on_the_results": {"notes": ["Through its 8 C, Np shares faces with 2 Np, edges with 4 Np and 8 Fe, and corners with 8 Np. Through its 4 C, Fe shares edges with 8 Np, and corners with 4 Fe (Fe–C–Fe 147°).", "The formation energy is relative to α-Np, ferromagnetic bcc Fe and graphite.", "Another structure of this formula, one built by analogy with a form of UFeC₂, in space group P4/nmm, lies 27 meV per atom above the crystal.", "The magnetic order is undecided, since the lowest states are too close to rank with confidence.", "In its magnetic order, a distortion strains the crystal by up to 0.7% and shifts atoms by up to 0.03 Å, which is averaged out in the structure that is given."]}, "run_times": {"relaxation_and_ground_state": ["The learned potential PET-OMat, first guess at the structure, which DFT may not use (4 atoms): 11 s on 4 vCPUs (AMD EPYC).", "r²SCAN single point, 18 runs (spin-polarised): from 20 s (4 atoms, 192 k-points) to 4.5 min (8 atoms, 300 k-points, light settings) on 4 vCPUs, summing to 25 min.", "r²SCAN single point, 4 runs (8 atoms, spin-polarised): from 26 s (384 k-points, light settings) to 1.9 min (910 k-points) on 16 vCPUs, summing to 4.2 min.", "r²SCAN relaxation, 5 runs (spin-polarised): from 57 s (4 atoms, 768 k-points, 9 steps) to 5.7 min (8 atoms, 360 k-points, 8 steps) on 16 vCPUs, summing to 16 min.", "r²SCAN relaxation (4 atoms, 672 k-points, spin-polarised, 4 steps): 63 s on 4 vCPUs (AMD EPYC).", "r²SCAN single point with band energies (8 atoms, 910 k-points, bands at 574 k-points, spin-polarised): 1.7 min on 16 vCPUs (Intel Xeon).", "r²SCAN single point with density of states (8 atoms, 192 k-points, 1,536-point k-mesh for the density of states, spin-polarised): 32 s on 16 vCPUs (Intel Xeon).", "r²SCAN+SOC single point with density of states (8 atoms, 192 k-points, 1,536-point k-mesh for the density of states): 4.1 min on 16 vCPUs (Intel Xeon).", "Together these used 8.9 vCPU-hours."]}}